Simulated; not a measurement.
{"step": "SiO* → O* + Si*", "face": "RuAl(100)", "about": "Part of a survey of atoms and small clusters of C, B, Si and P, some with N or O, which a precursor or co-reactant might leave in the thermal atomic layer deposition of RuAl on itself. The slab was cut from the crystal at rev-vdW-DF2's lattice (a = 2.993 Å), and is 8.8 Å thick, with its lowest 57% of atoms held and Al outermost. In rev-vdW-DF2 it had the lowest surface energy of 8 endings of 5 low-index faces that aren't polar, each in its smallest cell, at chemical potentials midway between those of the film's equilibria with its two neighbouring solids. In rev-vdW-DF2's tests of this slab with Cl, CO and an adatom, a finer k-mesh than the energies' moved an energy of adsorption by up to 0.02 eV (0.9%), a wider cell (where the site was the same) by 0.02 eV (0.9%), and more held layers by 0.02 eV (1.2%), where the percentages are of those energies' mean size.", "method": "Plane-wave PAW DFT in our DFT code. rev-vdW-DF2 made the structures and vibrations, from starts that learned potentials proposed, and r²SCAN+rVV10, optB88-vdW and RPBE are single points on those structures. optB88-vdW is close kin to rev-vdW-DF2, so their agreement shows little, and RPBE has no dispersion, so it binds large fragments too weakly. A star marks what is adsorbed. Each fragment is alone in its cell on a clean face, where a film that grows is crowded and rough. Energies are electronic, with no zero-point energy unless they say so. The slab is Al48Ru36, with its lowest 48 atoms held, in a cell of 1.07 nm² by 22.5 Å, with a dipole correction. Its k-mesh is 2×2 shifted for structures and 3×3 for energies, which are extrapolated from a Gaussian smearing of 0.2 eV. Each energy had a search for lower electronic states. rev-vdW-DF2's also tested for a magnet, and the other methods have spin only where it found one. Wavenumbers are with the slab held still, so by the reduced mass the stretch of a bond to one of its atoms is too low, by up to about half where that atom is much the lighter. Reactants and products are each at their lowest found, and apart, from runs that aren't among those timed here. Free molecules and solids were relaxed in rev-vdW-DF2 too, in cells and meshes of their own, and each method has one cutoff for them and the slab. Atoms count as bonded within 1.22 times the sum of their covalent radii plus 0.1 Å, and hollows of different stacking aren't told apart.", "search": "The learned potential PET-MAD began 18 scans and 40 guesses with the bonds half made, and refined the lowest, which it also tried at 24 other places. Another learned potential climbed from 32 copies of the lowest tops. DFT tried 3 of the lowest paths, and a lower one may exist. Moves between sites and conformers are taken to be faster than the step. One calculator jumped between all these structures, which is the likely cause of any warning on its trajectory's energy.", "known_errors": ["Against 15 barriers of small molecules on Ru, Rh, Ir and NiAl, derived from measurements (three are those of functionals that match molecular beams, one of them RPBE), the mean absolute error was 0.41 eV (46% of the mean size) in rev-vdW-DF2, 0.50 (55%) in r²SCAN+rVV10, 0.35 (39%) in optB88-vdW and 0.16 (18%) in RPBE. On average rev-vdW-DF2 put the 7 from the gas 0.56 eV (77%) too low, the 5 splittings on the surface 0.29 eV (31%) too low and the 3 recombinations 0.28 eV (22%) too high. In rev-vdW-DF2, 29 differences between them of over 0.2 eV (0.87 on average) were 58% off, and 86% had the right sign. So rev-vdW-DF2 missed our pass mark (0.2 eV and 25%, with differences under 50% off and 85% right in sign). RPBE met it. Trends between faces are barely tested. No measured case had a halogen, a precursor or a large ligand, or was on Mo or a silicide.", "No measured case had B, Si, P, a bare cluster or a C–C scission, and the error in an energy of formation grows with each atom.", "A random 162 steps were searched again on PET-MAD alone, about three times as hard and from another seed. In rev-vdW-DF2 its top was over 0.1 eV lower (about 14% of a typical barrier) in 24, and that much higher in 11. Only 10 of the lower ones were converged saddles that lead to the products, and those were at most 0.5 eV lower.", "As a test of the program alone, VASP made r²SCAN+rVV10 single points on the same structures for 1099 steps of smaller fragments without spin. Its barriers differed from our DFT code's by a mean 0.004 eV (0.6% of their mean size), and by at most 0.03."], "outcome": "The top is a saddle that was converged on DFT's forces, with a negative curvature along its mode. DFT relaxations from its two sides gave the structures before and after it. Those could stop at 0.05 eV/Å, so either may be a shelf and no true minimum.", "top_above_the_reactants_eV": {"rev-vdW-DF2": 0.97, "r²SCAN+rVV10": 1.11, "optB88-vdW": 0.91, "RPBE": 1.0, "range": "0.20 eV, 20% of their mean size (0.20 eV without RPBE)"}, "top_above_the_free_molecule_eV": {"rev-vdW-DF2": -1.54, "r²SCAN+rVV10": -1.57, "optB88-vdW": -1.61, "RPBE": -1.09, "range": "0.52 eV, 36% of their mean size (0.07 eV without RPBE)", "signs": "agree"}, "reaction_energy_eV": {"rev-vdW-DF2": 0.13, "r²SCAN+rVV10": 0.19, "optB88-vdW": 0.09, "RPBE": -0.02, "range": "0.21 eV, 195% of their mean size (0.10 eV without RPBE)", "signs": "too near zero to tell"}, "rates": {"about": "By transition-state theory, at kT/h over the highest in free energy of the top and the two sides, with no tunnelling, diffusion or count of equivalent paths. Where two fragments meet, a constant is per site, and is to be multiplied by both coverages. The adsorbate's atoms vibrate harmonically on a rigid slab, with imaginary modes and those under 50 cm⁻¹ raised to that, which understates the entropy of what is loosely bound.", "°C": [200, 300, 400], "forward": {"rev-vdW-DF2_zero_point_change_to_the_top_eV": -0.02, "rev-vdW-DF2_prefactor_over_the_top_at_300_°C_per_s": "8.0e+12", "log10_rate_constant_per_s": {"rev-vdW-DF2": [2.7, 4.5, 5.7], "r²SCAN+rVV10": [1.3, 3.3, 4.8], "optB88-vdW": [3.4, 5.0, 6.2], "RPBE": [2.4, 4.3, 5.6], "range": [2.1, 1.7, 1.4], "range_without_RPBE": [2.1, 1.7, 1.4]}}, "backward": {"rev-vdW-DF2_zero_point_change_to_the_top_eV": -0.01, "rev-vdW-DF2_prefactor_over_the_top_at_300_°C_per_s": "3.6e+12", "log10_rate_constant_per_s": {"rev-vdW-DF2": [3.6, 5.2, 6.3], "r²SCAN+rVV10": [2.8, 4.5, 5.7], "optB88-vdW": [4.0, 5.5, 6.5], "RPBE": [1.8, 3.7, 5.0], "range": [2.2, 1.8, 1.5], "range_without_RPBE": [1.2, 1.0, 0.8]}}, "from_the_gas": {"about": "Of an ideal gas that is trapped at every collision, and then either leaves or takes this step, on 15 sites a nm².", "collisions_per_site_and_s_at_10_Pa": [12000.0, 11000.0, 10000.0], "log10_chance_per_collision": {"rev-vdW-DF2": [0.0, 0.0, 0.0], "r²SCAN+rVV10": [0.0, 0.0, 0.0], "optB88-vdW": [0.0, 0.0, 0.0], "RPBE": [0.0, 0.0, 0.0], "range": [0.0, 0.0, 0.0], "range_without_RPBE": [0.0, 0.0, 0.0]}}}, "in_rev-vdW-DF2": {"apart": {"SiO*": "O to 2 Al; Si to 4 Al", "O*": "O to 2 Al", "Si*": "Si to 4 Al and 1 Ru"}, "along_the_path": {"before": {"eV_against_the_top_on_the_structures_mesh": -0.98, "parting_O1–Si2_Å": 1.77, "bonded": "O to 2 Al; Si to 4 Al"}, "top": {"eV_against_the_top_on_the_structures_mesh": 0.0, "parting_O1–Si2_Å": 3.1, "bonded": "O to 2 Al; Si to 2 Al"}, "after": {"eV_against_the_top_on_the_structures_mesh": -0.8, "parting_O1–Si2_Å": 4.37, "bonded": "O to 2 Al; Si to 4 Al and 1 Ru"}}, "at_the_top": {"bonds_to_the_slab_Å": {"O1–Al(s)": [1.79, 1.79], "Si2–Al(s)": [2.37, 2.37]}, "bader_charge_e": -2.52, "bader_charges_e": {"O1": -1.59, "Si2": -0.93}, "work_function_eV": {"clean": 3.36, "with_it": 4.17}, "largest_move_of_a_slab_atom_Å": 0.23, "wavenumbers_cm-1": "112i 89 268 292 497 502", "structure_Å": "O1 0.00 0.00 1.36; Si2 1.70 2.55 1.78; Al(s) -1.07 0.84 0.18; Al(s) 1.18 -0.66 0.18; Al(s) 3.09 1.64 0.08; Al(s) 0.33 3.49 0.08"}}, "notes": ["No barrier was sought between the gas and its adsorbed state."], "run_times": ["a search for a fragment's poses with the learned potential PET-MAD (86 atoms): 131 s on 16 vCPUs (AMD EPYC).", "a search for a step's saddles with the learned potential PET-MAD (86 atoms): 406 s on 16 vCPUs (Intel Xeon).", "rev-vdW-DF2 search for a saddle and its ends in our DFT code, with the learned potential PET-MAD choosing the steps, 2 runs (86 atoms): 323 to 436 s each on 16 vCPUs (AMD EPYC).", "rev-vdW-DF2 relaxation of a slab in our DFT code (84 atoms): 28 s on 16 vCPUs (AMD EPYC).", "rev-vdW-DF2 single point on a slab in our DFT code, with a search for lower electronic states, 3 runs (84 to 86 atoms): 15 to 213 s each on 16 vCPUs (AMD EPYC).", "r²SCAN+rVV10 single point on a slab in our DFT code, with a search for lower electronic states, 2 runs (84 to 86 atoms): 132 to 365 s each on 16 vCPUs (AMD EPYC, Intel Xeon).", "optB88-vdW single point on a slab in our DFT code, with a search for lower electronic states, 2 runs (84 to 86 atoms): 25 to 46 s each on 16 vCPUs (AMD EPYC).", "RPBE single point on a slab in our DFT code, with a search for lower electronic states, 2 runs (84 to 86 atoms): 26 to 54 s each on 16 vCPUs (AMD EPYC, Intel Xeon).", "searches for saddles and their ends with a learned potential, and not DFT (86 atoms): 15 s on one shared H100.", "rev-vdW-DF2 force constants of an adsorbate by finite differences in our DFT code (86 atoms): 191 s on 16 vCPUs (AMD EPYC)."]}